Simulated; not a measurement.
{"material": "amorphous W₅₀B₄₀Ir₁₀", "nominal_atomic_percent": {"B": 40.0, "Ir": 10.0, "W": 50.0}, "how_its_cells_were_made": "The learned potential PET-MAD-S 1.6 cooled 6 melts of about 100 atoms (starting temperature 4400 to 4500 K) at 120 K/ps, with its pressure corrected to DFT's, to 45% of their starting temperature, and then to 300 K in a few ps. VASP, in r²SCAN at one k-point, without spin, then relaxed each glass's atoms and volume at 0 K. So fast a quench leaves more disorder than a real glass has, and the composition may really crystallise or unmix.", "cell": "Number 2 of 5. One cell's values scatter about the glass's.", "atoms_in_the_cell": {"B": 40, "Ir": 10, "W": 50}, "structure": {"method": "A learned potential's quench, relaxed in r²SCAN by VASP.", "cubic_cell_side_angstrom": 10.626, "positions_angstrom": {"B": [[5.79, 2.14, 10.32], [9.73, 5.61, 8.27], [9.45, 10.39, 0.65], [0.85, 7.77, 1.81], [10.04, 6.22, 5.18], [5.14, 2.92, 5.96], [2.05, 10.48, 1.91], [5.72, 9.62, 6.96], [6.03, 7.31, 3.54], [8.91, 1.11, 7.06], [7.0, 10.26, 8.1], [8.56, 2.04, 5.55], [2.54, 4.95, 4.79], [0.47, 8.91, 5.02], [8.48, 4.43, 3.2], [7.01, 1.64, 2.66], [6.46, 6.46, 10.38], [10.29, 4.42, 9.55], [0.94, 8.05, 3.56], [2.2, 1.85, 4.5], [7.59, 7.83, 10.21], [8.7, 3.48, 9.81], [4.8, 10.29, 5.65], [7.46, 0.92, 4.29], [4.6, 7.12, 2.47], [2.99, 1.61, 8.69], [7.55, 7.82, 2.92], [3.69, 10.33, 2.62], [1.38, 0.75, 9.37], [2.14, 6.72, 0.49], [9.44, 10.04, 7.39], [9.02, 5.43, 6.66], [7.66, 3.29, 2.23], [1.74, 7.43, 7.63], [4.59, 9.33, 10.5], [3.43, 6.77, 7.4], [3.36, 4.16, 2.19], [1.53, 1.34, 7.71], [0.87, 5.38, 4.59], [0.9, 1.27, 3.44]], "Ir": [[3.82, 4.86, 6.44], [4.91, 2.9, 8.09], [6.59, 4.19, 10.15], [1.09, 2.95, 9.16], [4.17, 8.52, 4.13], [7.73, 8.72, 6.88], [9.28, 8.04, 4.12], [2.98, 0.28, 10.55], [3.9, 3.15, 4.29], [7.44, 10.12, 10.15]], "W": [[3.1, 8.04, 9.37], [10.17, 5.88, 2.77], [1.57, 4.47, 0.8], [5.43, 3.22, 1.9], [3.6, 8.96, 6.87], [3.2, 8.56, 1.47], [5.44, 0.43, 1.16], [2.6, 5.3, 9.05], [5.2, 0.83, 3.8], [6.7, 9.21, 4.62], [2.05, 7.28, 5.42], [0.57, 1.47, 0.94], [9.32, 1.94, 3.33], [5.79, 8.31, 8.87], [5.08, 5.67, 8.67], [5.49, 7.04, 6.19], [2.97, 1.83, 2.19], [8.82, 5.86, 10.44], [6.96, 5.61, 2.03], [0.54, 6.84, 9.43], [9.28, 10.44, 5.23], [0.89, 5.15, 6.91], [7.4, 1.95, 8.68], [0.03, 9.93, 2.72], [0.87, 9.3, 0.12], [6.9, 4.23, 6.85], [9.62, 4.03, 5.03], [9.62, 3.82, 1.27], [0.41, 1.79, 5.81], [7.89, 10.18, 2.46], [1.15, 3.53, 3.36], [2.29, 6.29, 2.87], [6.52, 1.12, 6.35], [9.84, 0.76, 9.11], [8.06, 1.76, 0.65], [1.1, 9.79, 7.17], [3.62, 3.04, 10.5], [9.52, 3.29, 7.61], [7.66, 6.48, 8.17], [10.17, 7.63, 6.83], [4.81, 5.51, 3.93], [6.8, 3.29, 4.33], [9.42, 8.71, 9.2], [9.17, 7.98, 1.28], [4.31, 5.71, 0.8], [2.2, 10.24, 4.41], [7.61, 6.05, 4.78], [3.35, 1.27, 6.39], [4.99, 0.35, 8.91], [6.13, 8.28, 1.18]]}}, "density": {"method": "The volume that VASP's r²SCAN gave after the learned potential's quench.", "known_error": "Against 31 measured amorphous metals it was 3% high on average, and its root-mean-square error in a change was 9%.", "g_per_cm3": 16.0}, "resistivity": {"method": "Calculated by the Kubo–Greenwood formula, in r²SCAN without spin, by our plane-wave PAW DFT code, at 500 eV on a shifted 3×3×3 mesh. The formula's delta function is broadened to a half-width of 0.1 eV at 1/e of its height. The conductivity is averaged over the axes. The structure is VASP's relaxed one, with no thermal motion, so the temperature enters only by the Fermi function. Spin–orbit coupling, localisation beyond the cell, and a real sample's impurities, voids and surfaces are left out.", "known_error": "It narrowly missed our bar on 93 measured amorphous metals with under 40% of Mn, Fe and Co. It was about 10% low on average, and the root-mean-square error of the logarithm was 26% (32% among films), against 53% for one constant. By a split made afterwards, the 71 that are based on transition metals give 21% against 28%, with 83% of clearly different pairs in the right order, where our bar is 85%. All ten that measure over 300 µΩ cm came out at 0.4 to 0.7 of that. Only one of the 93 held nitrogen, and none was a boride or phosphide of an early transition metal.", "at_300_k_microohm_cm": 189.0, "at_other_broadenings_microohm_cm": {"0.05 eV": 194.0, "0.2 eV": 174.0, "0.4 eV": 159.0}, "notes_on_the_results": {"cautions": ["Among the checked alloys that were calculated at 100 to 200 µΩ cm, one constant did as well as this method (22%), so a small difference from another such alloy may not be real."]}}, "density_of_states": {"method": "Our sums over the same levels, in r²SCAN without spin, by our plane-wave PAW DFT code, each broadened by exp(−x²/s²) with s = 0.15 eV, and counting both spins.", "known_error": "It wasn't checked against measurements. A measured Sommerfeld coefficient is larger than the bare one, by the electrons' coupling to vibrations and spins.", "at_the_fermi_level_per_ev_and_atom": 0.41}, "run_times": ["r²SCAN ground state and Kubo–Greenwood sums in our DFT code (100 atoms): 121 s on 16 vCPUs (AMD EPYC)."]}